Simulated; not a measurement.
{"formula": "PbWO4", "space_group": "I4_1/a", "property": "the electronic and static permittivities, Born charges and optical vibrations at Γ", "method": {"name": "the dielectric response, starting from the crystal as relaxed in HSE06+D3", "program": "our DFT code", "run_in": "HSE06+D3", "by_quantity": ["birefringence: HSE06+D3, of the electrons alone, at long wavelengths; in size", "refractive index: HSE06+D3, of the electrons alone, at long wavelengths"], "in_general": "Perturbation theory gives the electronic permittivity and, except in most magnets, the Born charges. Where it can't take the ground state's functional, another stands in. Harmonic vibrations give the ions' part. Against measurements, r²SCAN's electronic permittivity was typically 5% off (HSE06's 2%), at worst 31% high or 66% low, and the top frequency 3%. Across 120 crystals, r²SCAN's static permittivity was typically 4% off below 20, and 21% above. Our DFT code gives the electrons' response and force constants. A repeat uses VASP. Our own scripts take slopes where runs give only forces or Berry phases, impose symmetry and sum rules, find the modes, and apply Gonze and Lee's formulas.", "caveats": ["Our DFT code calculated the response to a field and the vibrations at Γ by perturbation theory in HSE06+D3, for the relaxed crystal. The force constants come from a coarser k-mesh than usual, and are corrected by the change that r²SCAN shows between the two. The field's k-mesh was a little too coarse. So the response is corrected by two thirds of the change that r²SCAN shows from that mesh to a converged one, since HSE06's electronic permittivity changed by about that share in our tests."]}, "caution": "Some of these results are doubtful; see the notes after them.", "values": {"electronic_permittivity": 4.39, "static_permittivity": 22.1, "refractive_index": 2.095, "birefringence": 0.057, "lowest_optical_vibration_at_Γ_in_cm⁻¹": 60, "highest_vibration_at_Γ_without_the_longitudinal_shift_in_cm⁻¹": 950, "highest_vibration_at_Γ_with_the_longitudinal_shift_in_cm⁻¹": 950}, "structure": {"origin_choice": 2, "cell": {"a": 5.444, "c": 11.921}, "sites": [["Pb", "4a", 0, 0.25, 0.125], ["W", "4b", 0, 0.25, 0.625], ["O", "16f", 0.1426, 0.0187, 0.7075]], "relaxed_in": "HSE06+D3", "starting_structure": "a measured one from the Crystallography Open Database"}, "notes_on_the_results": {"notes": ["Our DFT code calculated the response to a field and the vibrations at Γ by perturbation theory in HSE06+D3, for the relaxed crystal. The force constants come from a coarser k-mesh than usual, and are corrected by the change that r²SCAN shows between the two. The field's k-mesh was a little too coarse. So the response is corrected by two thirds of the change that r²SCAN shows from that mesh to a converged one, since HSE06's electronic permittivity changed by about that share in our tests. Uncorrected, its mean is 4.33.", "Electronic permittivity ε∞, with the ions held: 4.47 in the plane of a and b and 4.23 along c, with a mean of 4.39. Well below the gap and above the vibrations, the mean gives a refractive index of 2.095, and the birefringence is 0.057, with the lower index for a field along c.", "Born charges in e, as means over directions: Pb +3.84, W +5.03, O −2.22 (principal values −4.07, −1.63 and −0.95).", "Static permittivity, with the ions free and the cell held: 21.0 in the plane of a and b and 24.4 along c, with a mean of 22.1. Of the 17.8 that the ions add to the mean, 8.59 comes from the vibration at 82 cm⁻¹ (kinetic energy 46% Pb, 32% W and 22% O) and 5.61 from that at 65 cm⁻¹ (54% Pb, 35% W and 10% O). The polar vibrations' mean frequency, weighted by what each adds and taken over inverse squares, is 82 cm⁻¹.", "Optical vibrations at Γ, without the longitudinal shift, run from 60 to 950 cm⁻¹, and number 33. The lowest one's kinetic energy is 80% W and 16% O, and the highest one's 100% O. With the field that a long polar wave brings, the polar vibrations reach 912 cm⁻¹ at most, so the highest frequency is still the 950 of one that isn't polar."], "on_the_method": {"caveats": ["D3's coefficients change steeply with this crystal's size, which may have given it a false cell, energy, modulus or magnetic order."]}}, "run_times": {"this_calculation": ["Our DFT code, HSE06+D3 DFPT Γ-point phonons with their ground state (12 atoms, 32 k-points): 8.4 min on 16 vCPUs (Intel Xeon).", "Our DFT code, r²SCAN DFPT Γ-point phonons with their ground state, 2 runs (12 atoms): 28 s (32 k-points) and 1.8 min (75 k-points) on 16 vCPUs.", "Our DFT code, HSE06 single point (12 atoms, 16 k-points): 32 s on 16 vCPUs (Intel Xeon).", "Our DFT code, HSE06 DFPT permittivity and Born charges with their ground state (12 atoms, 16 k-points): 5.2 min on 16 vCPUs (Intel Xeon).", "Our DFT code, r²SCAN DFPT permittivity and Born charges with their ground state (12 atoms, 16 k-points): 33 s on 4 vCPUs (Intel Xeon).", "Our DFT code, r²SCAN DFPT permittivity and Born charges with their ground state (12 atoms, 75 k-points, 144-point k-mesh for the field's response in a reduced basis): 1.7 min on 16 vCPUs (AMD EPYC).", "Together these used 4.8 vCPU-hours."]}}